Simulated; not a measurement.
{"formula": "Y2Fe17C3", "space_group": "R-3m", "property": "Bader charges", "method": {"name": "r²SCAN, with Bader's analysis of the density", "program": "our DFT code", "known_error": "In our tests on over 100 crystals, our DFT code's and VASP's mean charges of an element differed by 0.01 e in the median, and by about 0.3 e at most, in perchlorates, where our DFT code's match a calculation with all the electrons."}, "notes": ["Sites are numbered by element in the order of the structure's list, and are given only where an element's atoms differ by 0.05 e or more.", "A Bader charge is not an oxidation state: in a salt it's usually smaller, and in an alloy it also counts how the atoms share the space.", "Our own script averages the atoms' charges, and gives any maximum of the density on a bond between two like atoms of a non-metal or metalloid to those atoms.", "Electrons between the atoms, as in an electride, count as an atom's unless the density has a maximum there.", "The remaining notes are on the crystal's structure and ground state.", "r²SCAN puts the magnetic metals Cr, Fe and Co too low in energy beside many of their compounds, so one that has been made can seem unstable, most of all where that element is among its competing phases.", "r²SCAN can give a metal moments that are too large, or that the real one lacks, and can choose the wrong order."], "structure": {"cell": {"a": 8.713, "c": 12.534}, "sites": [["Y", "6c", 0, 0, 0.3419], ["Fe", "6c", 0, 0, 0.0961], ["Fe", "9d", 0.5, 0, 0.5], ["Fe", "18f", 0.2835, 0, 0], ["Fe", "18h", 0.1626, 0.8374, 0.1795], ["C", "9e", 0.5, 0, 0]], "relaxed_in": "r²SCAN", "starting_structure": "a calculated one from the Materials Project"}, "values": {"mean_charges_e": {"Y": 1.78, "Fe": 0.05, "C": -1.45}, "charges_of_unlike_sites_e": {"Fe1": 0.08, "Fe2": -0.09, "Fe3": 0.08, "Fe4": 0.07}, "mean_basin_volumes_Å3": {"Y": 14.1, "Fe": 12.6, "C": 10.8}}, "ground_state": {"method": "r²SCAN", "program": "our DFT code", "energy_above_hull_meV_per_atom": 49, "magnetic_order": "ferromagnetic"}, "run_times": {"this_property": ["Our DFT code, r²SCAN single point with Bader charges (22 atoms, 400 k-points, spin-polarised): 49 s on 16 vCPUs (AMD EPYC)."]}}